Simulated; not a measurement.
{"formula": "Ba2MnB6O12", "space_group": "R-3", "property": "electronic permittivity and Born charges", "method": {"name": "HSE06 perturbation theory, with the ions held, on the structure from r²SCAN+U (U = 1.7 eV on Mn), in its magnetic order", "program": "dft", "known_error": "In our tests of HSE06 on 15 magnetic insulators, beside four in which it gave no value or didn't finish, the electronic permittivity was typically 6% from the measured one, and no crystal's mean error was much over 10%, except in two compounds of Eu, whose values were 20 and 51% too high."}, "notes": ["The indices and the reflectance, at normal incidence, hold well below the gap and above the vibrations, and the polarisability is by Clausius and Mossotti's relation. A single permittivity is a mean over directions, and the single index and the reflectance follow from the mean electronic permittivity. The principal indices are listed lowest first, and the birefringence is their spread.", "Tensors have x along a and y in the plane of a and b, and a Born tensor is that of the atom at its site's listed position, with a row for each direction of the field. An element's sites are numbered in the structure's order.", "The structure's stability wasn't tested in HSE06.", "The remaining notes are on the crystal's structure and ground state.", "In our tests on oxides of divalent Mn or Ni, the gap in r²SCAN with a U was mostly too narrow, by up to 1.8 eV.", "r²SCAN+U can choose the wrong magnetic order, or give one to a crystal that really has none."], "caution": "The crystal's structure or ground state is in some doubt; see the notes after the results.", "values": {"electronic_permittivity": 2.82, "refractive_index": 1.68, "principal_refractive_indices": [1.601, 1.718, 1.718], "birefringence": 0.117, "reflectance_below_the_gap": 0.064, "electronic_polarisability_Å3_per_formula_unit": 22.3, "electronic_permittivity_tensor": [[2.95, 0, 0], [0, 2.95, 0], [0, 0, 2.56]], "born_charges_e": [{"site": "Ba", "mean": 2.71, "tensor": [[2.78, -0.02, 0], [0.02, 2.78, 0], [0, 0, 2.56]]}, {"site": "Mn", "mean": 2.48, "tensor": [[2.42, -0.19, 0], [0.19, 2.42, 0], [0, 0, 2.58]]}, {"site": "B", "mean": 2.13, "tensor": [[2.46, -0.22, 0.02], [-0.35, 3.06, -0.05], [0, 0.01, 0.87]]}, {"site": "O1", "mean": -1.81, "tensor": [[-2.39, 0.35, 0.05], [0.33, -1.67, 0.09], [0, 0.11, -1.38]]}, {"site": "O2", "mean": -1.63, "tensor": [[-2.53, -0.45, -0.02], [-0.38, -1.6, -0.04], [-0.01, -0.03, -0.77]]}]}, "structure": {"cell": {"a": 7.118, "c": 16.92}, "sites": [["Ba", "6c", 0, 0, 0.2105], ["Mn", "3a", 0, 0, 0], ["B", "18f", 0.0522, 0.2217, 0.5874], ["O", "18f", 0.0022, 0.7598, 0.0828], ["O", "18f", 0.0497, 0.2133, 0.4113]], "relaxed_in": "r²SCAN+U (U = 1.7 eV on Mn)", "starting_structure": "a measured one from the Crystallography Open Database"}, "ground_state": {"method": "r²SCAN+U", "program": "dft", "energy_above_hull_meV_per_atom": 0, "magnetic_order": "ferromagnetic", "kind_of_order_is_decided_in_this_method": false}, "notes_on_the_results": {"notes": ["The remaining notes are on the crystal's structure and ground state.", "The magnetic order is undecided, since the lowest states are too close to rank with confidence.", "The gap depends on the order: in r²SCAN+U and on the same k-points, another state, with opposed spins and no net moment, has a gap that is 0.10 eV wider."]}, "run_times": {"this_property": ["HSE06 single point (21 atoms, 16 k-points, spin-polarised): 18 s on 16 vCPUs (AMD EPYC).", "HSE06 DFPT permittivity and Born charges with their ground state (21 atoms, 16 k-points, spin-polarised): 8.7 min on 16 vCPUs (AMD EPYC).", "Together these used 2.4 vCPU-hours."]}}